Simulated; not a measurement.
{"formula": "LaFeF6", "space_group": "Fm-3m", "property": "refractive index and optical absorption", "method": {"name": "r²SCAN+U by independent particles, moved to HSE06's gap, without excitons, local fields, phonons or spin–orbit coupling", "program": "dft", "known_error": "We have no test on magnets, and in our tests on 54 other crystals with direct gaps over 1.2 eV, it missed the refractive index measured below the gap by 3% on average."}, "notes": ["In a magnet one shift for all transitions is crude, and those within an ion's own shell, which colour many such crystals, are missing. r²SCAN+U misplaces the f levels of La, so the transitions from or to them are unreliable.", "The onsets share the error of HSE06's gap. In our tests on 44 magnetic insulators of 3d metals, HSE06 missed the measured gap, mostly an edge of absorption, by 0.7 eV on average, and was usually too wide.", "The remaining notes are on the crystal's structure and ground state.", "In our tests on five chlorides and bromides, the gap in r²SCAN with a U was up to 1.5 eV too narrow. We have tested no fluoride, whose gap may be several eV too narrow.", "r²SCAN+U can choose the wrong magnetic order, or give one to a crystal that really has none."], "structure": {"cell": {"a": 8.541}, "sites": [["La", "4a", 0, 0, 0], ["Fe", "4b", 0.5, 0.5, 0.5], ["F", "24e", 0.2731, 0, 0]], "relaxed_in": "r²SCAN+U (U = 2.5 eV on Fe)", "starting_structure": "a calculated one from the Alexandria database"}, "values": {"refractive_index_at_long_wavelengths": 1.43, "electronic_permittivity": 2.04, "refractive_index_at_589_nm": 1.44, "abbe_number": 52, "onset_of_direct_absorption_at_1_per_μm_eV": 6.33, "onset_above_band_gap_eV": 0.84, "onset_of_direct_absorption_at_10_per_μm_eV": 6.55, "direct_absorption_at_589_nm_per_μm": 0, "efficiency_of_an_ideal_solar_cell_0.5_μm_thick_by_direct_absorption_percent": 0.0}, "ground_state": {"method": "r²SCAN+U", "program": "dft", "energy_above_hull_meV_per_atom": 99, "magnetic_order": "antiferromagnetic"}, "notes_on_the_results": {"notes": ["Every transition is moved up by 1.33 eV, which makes the least direct gap 5.50 eV, as in HSE06. That is also its band gap, to within 0.02 eV.", "The transition across r²SCAN+U's least direct gap is forbidden or nearly so: its Kane energy 2|p|²/m is under 0.01 eV. No transition at that point up to 3.0 eV higher has a mean Kane energy of 1 eV.", "Direct absorption that is under 1 per μm, but can still matter in a thick piece, begins at the least direct gap of 5.50 eV.", "Some polarisation reaches 1 per μm at 6.27 eV, and at 6.38 eV all of them do, a spread of 0.11 eV.", "Up to 12 eV, the mean ε₂, smoothed by 0.1 eV, has peaks of 2.6 at 6.8 eV, 1.1 at 7.8 eV, 2.1 at 9.1 eV and 2.6 at 11.1 eV."]}, "run_times": {"this_property": ["HSE06 single point with band energies (16 atoms, 25 k-points, bands at 3 k-points, spin-polarised): 23 s on 16 vCPUs (AMD EPYC).", "r²SCAN+U single point with independent-particle optics (16 atoms, 108 k-points, 164 bands, k·p interpolation between the k-points, spin-polarised): 2.4 min on 4 vCPUs (AMD EPYC).", "r²SCAN+U single point with independent-particle optics (16 atoms, 108 k-points, 1 k-point for the optics, 67 empty bands, spin-polarised): 69 s on 4 vCPUs (AMD EPYC).", "Together these used 20 vCPU-minutes."]}}